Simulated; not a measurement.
{"material": "amorphous Ge₄₅Sb₂₅Te₃₀", "family": "infrared chalcogenide glasses", "design": {"base": "Ge", "second": "Te", "second_percent": 30, "third": "Sb", "third_percent": 25, "fourth": null, "fourth_percent": 0}, "nominal_atomic_percent": {"Ge": 45.0, "Sb": 25.0, "Te": 30.0}, "method": "One cell of this glass, which learned potentials quenched from the melt and DFT then relaxed. One cell's values scatter about the glass's. The melts were cooled under a load, which was chosen to bring six trial glasses near their measured densities. So fast a quench leaves more disorder than a real glass has, and the composition may really crystallise or unmix. VASP then calculated the cells in r²SCAN+rVV10 at one k-point, without spin. A cell counts as relaxed if no force is over 0.15 eV/Å. A learned potential proposes how the ions follow a strain or a field, and directions in which it slides are pinned. That can leave one cell's modulus a fifth too high. The moduli are Voigt's averages, an upper bound. Neighbours are counted within 0.4 Å of the sum of their covalent radii but not across four-membered rings, and their means are over the atoms. The mean bond length averages each kind of bond's median. The formation energy is from the elements' crystals and molecules, whose runs had their own cutoff and k-meshes, with no correction. The electrons' responses are plain r²SCAN's. The spectrum is of independent electrons on a finer mesh, with the empty bands raised by HSE06's shift. Tauc's line is fitted where α is 100,000 to 400,000 per cm. The index is at 1550 nm, from that spectrum alone. The index leaves out the defects' absorption, below the Tauc gap or under 0.25 eV in r²SCAN. A nearly gapless cell's index can be a fifth from the others'.", "check_against_measurements": {"summary": "Against measurements on chalcogenide films and glasses, this method's mean error, and its root-mean-square error in a change, were: density 3% low and 4% (32 cases, and 1 with no value); Young's modulus 14% low and 20% (32 cases); index 7% high and 11% (18 cases); dielectric constant κ 4% high and 24% (8 cases, and 2 with no value); Tauc gap 22% low and 29% (27 cases). Over amorphous materials of all sorts, they were 1% high and 2% for 50 bond lengths, and 1% high and 13% for 53 coordination numbers. Between like materials the Tauc gap did no better than predicting no change. There were too few cases to judge dielectric constant κ. No formation energy or thermal conductivity was compared.", "properties": {"density": {"bar": "met", "least_change_taken_as_resolved": "10%"}, "Young's modulus": {"bar": "missed, with an error in a change of 20%, against a bar of 13% and 44% for predicting no change", "least_change_taken_as_resolved": "22%"}, "refractive index": {"bar": "missed, with an error in a change of 11%, against a bar of 3.5% and 22% for predicting no change", "least_change_taken_as_resolved": "13%"}, "mean bond length": {"bar": "missed, with an error in a change of 2.7% among films, against a bar of 2% and 22% for predicting no change", "least_change_taken_as_resolved": "4%"}, "mean coordination number": {"bar": "missed, with an error in a change of 13% (15% among films), against a bar of 10% and 69% for predicting no change", "least_change_taken_as_resolved": "17%"}}, "failed": {"Tauc gap, between like materials": "an error in a change of 29%, against a bar of 9% and 24% for predicting no change"}}, "doubts": ["Its gap in r²SCAN is under 0.25 eV on the spectrum's finer mesh, and defect levels often inflate such a cell's ε∞, which here is 19.1."], "atoms_in_the_cell": {"Ge": 46, "Sb": 26, "Te": 31}, "density_g_per_cm3": 5.452, "youngs_modulus_gpa": 31.127, "mean_coordination": 3.165, "mean_bond_length_angstrom": 2.656, "formation_energy_ev_per_atom": 0.097, "refractive_index": 4.766, "tauc_gap_ev": 0.508, "bulk_modulus_gpa": 22.37, "shear_modulus_gpa": 12.273, "electronic_dielectric_constant": 19.074, "hse06_gap_between_levels_at_gamma_ev": 0.553, "failures": [], "structure_from_the_learned_potential": {"cubic_cell_side_angstrom": 14.536, "positions_angstrom": {"Ge": [[12.827, 12.352, 3.581], [3.168, 6.051, 13.381], [12.669, 0.889, 6.731], [7.768, 6.377, 1.917], [10.693, 14.014, 0.872], [3.077, 9.714, 0.322], [11.999, 4.793, 7.021], [10.339, 10.375, 10.983], [12.616, 12.598, 1.177], [6.595, 8.171, 0.65], [7.894, 1.488, 11.174], [6.443, 2.552, 9.465], [8.08, 11.321, 1.918], [10.427, 0.455, 5.818], [9.498, 5.115, 0.515], [4.959, 9.593, 1.955], [12.129, 9.151, 9.803], [0.009, 13.859, 6.425], [13.169, 1.762, 8.961], [13.929, 9.514, 1.573], [11.412, 1.618, 0.132], [9.205, 13.347, 2.628], [11.896, 9.369, 5.644], [9.333, 14.486, 9.882], [0.093, 12.894, 14.18], [9.634, 3.571, 7.534], [8.99, 8.464, 8.441], [9.968, 12.164, 9.38], [8.918, 10.774, 7.634], [9.457, 2.868, 13.922], [9.004, 1.104, 7.7], [5.707, 5.035, 2.477], [8.215, 9.807, 3.841], [11.449, 1.041, 10.514], [1.715, 1.682, 12.888], [5.303, 7.29, 13.266], [13.612, 10.017, 3.971], [0.437, 11.464, 7.027], [9.853, 10.789, 5.424], [1.197, 3.644, 6.211], [10.613, 12.911, 4.572], [6.429, 10.916, 7.888], [1.227, 11.153, 1.056], [3.555, 6.324, 2.535], [13.318, 9.708, 7.704], [2.326, 7.441, 0.632]], "Sb": [[1.713, 8.549, 10.264], [2.328, 12.295, 3.254], [12.953, 0.797, 12.668], [7.177, 7.307, 6.901], [5.439, 3.287, 4.555], [9.886, 2.086, 3.711], [13.346, 2.952, 1.289], [7.402, 1.11, 13.832], [1.632, 4.474, 2.389], [12.008, 11.51, 12.638], [8.047, 9.057, 10.914], [5.69, 9.264, 4.635], [11.546, 10.226, 0.622], [5.805, 3.546, 0.195], [1.013, 0.918, 9.88], [11.067, 6.873, 9.032], [6.17, 11.71, 13.21], [1.537, 10.174, 4.977], [9.302, 6.488, 11.337], [8.306, 9.966, 14.146], [9.762, 7.927, 2.845], [3.022, 7.125, 5.057], [0.668, 12.753, 10.934], [4.241, 9.704, 12.419], [3.026, 3.605, 14.384], [4.175, 14.299, 9.807]], "Te": [[2.016, 0.754, 7.195], [10.741, 7.046, 5.344], [0.512, 7.707, 7.816], [3.184, 13.405, 12.304], [7.631, 4.875, 8.754], [9.576, 13.225, 13.201], [10.913, 6.744, 13.584], [5.61, 12.161, 1.581], [12.436, 12.935, 9.017], [6.422, 1.047, 7.305], [14.344, 7.043, 0.905], [0.206, 14.154, 3.84], [13.877, 4.241, 8.876], [0.422, 5.999, 4.79], [2.076, 5.822, 11.058], [13.283, 2.859, 5.09], [6.789, 5.184, 12.576], [13.841, 8.966, 11.774], [6.417, 12.378, 10.1], [4.37, 5.049, 6.468], [1.246, 0.518, 0.71], [2.718, 2.377, 3.905], [7.472, 0.615, 3.277], [9.932, 3.245, 11.314], [4.05, 2.661, 10.34], [8.636, 4.147, 5.124], [11.509, 4.933, 2.232], [5.182, 8.614, 8.41], [5.303, 11.859, 5.705], [2.266, 11.544, 8.856], [13.935, 3.514, 13.02]]}}, "structure_relaxed_by_dft": {"cubic_cell_side_angstrom": 14.715, "positions_angstrom": {"Ge": [[12.916, 12.498, 3.591], [3.458, 6.206, 13.286], [12.894, 1.025, 6.729], [7.735, 6.539, 1.799], [10.762, 14.136, 0.876], [3.1, 9.963, 0.306], [11.793, 4.899, 7.377], [10.593, 10.418, 11.16], [12.748, 12.775, 1.178], [6.463, 8.222, 0.418], [8.151, 1.302, 11.218], [6.567, 2.203, 9.554], [8.144, 11.392, 1.992], [10.634, 0.489, 5.828], [9.429, 5.045, 0.443], [4.874, 9.467, 2.0], [12.423, 9.266, 9.937], [0.031, 14.074, 6.422], [13.275, 1.782, 9.046], [14.156, 9.656, 1.549], [11.511, 1.568, 0.104], [9.271, 13.47, 2.663], [12.056, 9.406, 5.621], [9.626, 14.555, 9.9], [0.083, 13.092, 14.357], [9.514, 3.523, 7.704], [9.129, 8.606, 8.568], [10.243, 12.221, 9.533], [9.135, 10.917, 7.775], [9.53, 2.769, 14.005], [9.146, 0.999, 7.728], [5.696, 5.258, 2.495], [8.455, 9.898, 3.917], [11.609, 1.07, 10.683], [1.694, 1.965, 13.085], [5.742, 7.223, 12.873], [13.755, 10.167, 3.956], [0.295, 11.573, 6.972], [10.059, 10.915, 5.52], [1.225, 3.94, 6.149], [10.734, 13.067, 4.616], [6.648, 11.178, 8.108], [1.245, 11.368, 1.092], [3.561, 6.536, 2.404], [13.476, 9.676, 7.688], [2.46, 7.613, 0.339]], "Sb": [[1.81, 8.333, 10.275], [2.289, 12.548, 3.323], [13.096, 0.701, 12.857], [7.196, 7.542, 7.034], [5.434, 3.59, 4.621], [9.91, 2.096, 3.726], [13.411, 2.949, 1.348], [7.526, 0.983, 13.78], [1.572, 4.702, 2.265], [12.117, 11.687, 12.871], [8.203, 9.161, 11.067], [6.06, 9.281, 4.905], [11.74, 10.351, 0.636], [5.699, 3.274, 0.611], [0.944, 0.912, 9.871], [11.156, 6.988, 9.309], [6.244, 12.066, 13.596], [1.524, 10.365, 4.946], [9.184, 6.498, 11.416], [8.244, 10.08, 14.33], [9.83, 7.946, 2.77], [3.04, 7.384, 4.914], [0.221, 12.832, 10.699], [4.052, 10.485, 12.573], [3.06, 3.87, 14.526], [4.196, 14.015, 9.9]], "Te": [[2.103, 0.712, 7.278], [10.894, 7.075, 5.305], [0.489, 7.651, 7.825], [2.901, 13.124, 12.368], [7.329, 4.593, 8.84], [9.753, 13.369, 13.324], [10.863, 6.646, 13.636], [5.619, 12.119, 1.809], [12.591, 12.976, 8.701], [6.543, 0.744, 7.349], [14.633, 7.207, 0.756], [0.094, 14.347, 3.818], [13.58, 4.324, 9.312], [0.428, 6.229, 4.758], [1.939, 5.665, 11.228], [13.379, 3.151, 5.248], [6.782, 4.77, 13.11], [14.31, 9.335, 11.77], [6.616, 12.579, 10.447], [4.365, 5.403, 6.472], [1.326, 0.584, 0.652], [2.617, 2.676, 4.007], [7.534, 0.532, 3.419], [10.093, 3.185, 11.377], [4.38, 1.999, 10.903], [8.71, 4.163, 5.21], [11.62, 5.002, 2.106], [5.368, 8.909, 8.683], [5.621, 11.957, 5.812], [2.024, 11.533, 8.918], [14.012, 3.44, 13.198]]}}, "run_times": ["melt and quench on a learned NEP in LAMMPS, and an anneal on PET-MAD-S 1.6, 6 runs (97 to 103 atoms): 783 to 1,374 s each on 4 vCPUs (AMD EPYC, Intel Xeon).", "r²SCAN+rVV10 relaxation in VASP, 6 runs (97 to 103 atoms): 366 to 1,130 s each on 16 vCPUs (AMD EPYC, Intel Xeon).", "r²SCAN response to a field in VASP, with no result, 3 runs: 85 to 90 s each on 16 vCPUs (AMD EPYC, Intel Xeon).", "r²SCAN+rVV10 elastic constants in VASP, 6 runs (97 to 103 atoms): 769 to 1,304 s each on 16 vCPUs (AMD EPYC, Intel Xeon).", "HSE06 levels in VASP, 4 runs (97 to 103 atoms): 165 to 256 s each on 16 vCPUs (AMD EPYC, Intel Xeon).", "r²SCAN optical spectrum in VASP, 4 runs (97 to 103 atoms): 386 to 613 s each on 16 vCPUs (AMD EPYC, Intel Xeon).", "r²SCAN response to a field in VASP (103 atoms): 3,960 s on 16 vCPUs (AMD EPYC).", "r²SCAN+rVV10 force constants in VASP (103 atoms): 377 s on 16 vCPUs (Intel Xeon)."]}